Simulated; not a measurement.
{"material": "amorphous Si₃₃Al₂₈Mg₂₃B₁₆ oxynitride with 47% N", "nominal_atomic_percent": {"Al": 12.42, "B": 7.1, "Mg": 10.2, "N": 26.16, "O": 29.5, "Si": 14.63}, "how_its_cells_were_made": "The learned potential PET-MAD-S 1.6 cooled 6 melts of about 99 atoms (starting temperature 3700 to 4200 K) at 100 to 110 K/ps, with its pressure corrected to DFT's, to 45% of their starting temperature, and then to 300 K in a few ps. VASP, in r²SCAN+rVV10 without spin, then relaxed each glass's atoms and volume at 0 K. Springs kept the hot anions from pairing. So fast a quench leaves more disorder than a real glass has, and the composition may really crystallise or unmix.", "caution": "Some of these results are doubtful; see the notes after them.", "cell": "Number 3 of 6. One cell's values scatter about the glass's.", "atoms_in_the_cell": {"Al": 12, "B": 7, "Mg": 10, "N": 27, "O": 30, "Si": 16}, "structure": {"method": "A learned potential's quench, last relaxed in r²SCAN+rVV10 by our DFT code.", "cubic_cell_side_angstrom": 10.384, "positions_angstrom": {"Al": [[6.05, 0.98, 7.99], [9.83, 3.24, 1.58], [9.67, 8.27, 8.43], [8.77, 8.71, 0.39], [8.21, 0.94, 5.34], [4.83, 1.36, 1.85], [9.61, 4.27, 8.85], [6.54, 6.9, 1.17], [5.41, 9.11, 0.64], [4.29, 3.49, 8.64], [5.56, 4.34, 0.9], [1.4, 0.64, 3.68]], "B": [[1.86, 8.2, 4.02], [2.72, 0.12, 1.06], [8.05, 6.48, 5.22], [5.76, 7.3, 5.51], [0.9, 9.45, 10.05], [8.59, 8.7, 6.16], [1.4, 7.12, 0.55]], "Mg": [[7.29, 3.42, 6.67], [3.76, 9.69, 4.22], [0.12, 6.6, 5.89], [4.42, 7.08, 2.88], [2.74, 1.88, 6.48], [0.13, 1.4, 10.05], [3.4, 0.25, 9.17], [9.76, 7.64, 3.16], [5.63, 4.82, 4.25], [2.39, 4.08, 1.3]], "N": [[5.23, 0.64, 3.56], [9.84, 2.54, 8.49], [9.24, 2.56, 5.7], [6.61, 1.47, 6.24], [5.65, 9.57, 8.12], [1.21, 6.96, 4.22], [1.59, 8.11, 9.89], [4.14, 0.07, 0.68], [4.93, 8.32, 5.63], [2.95, 6.36, 8.35], [0.29, 7.02, 1.39], [8.11, 8.33, 7.49], [5.93, 8.45, 2.38], [8.76, 7.72, 5.12], [4.08, 4.47, 10.19], [7.83, 0.31, 3.66], [9.29, 10.01, 6.08], [1.48, 9.47, 4.7], [9.91, 9.62, 9.67], [1.73, 0.17, 0.02], [2.23, 4.37, 3.38], [1.08, 0.86, 6.9], [6.64, 6.31, 5.28], [4.11, 0.45, 6.03], [0.75, 8.2, 7.22], [6.99, 8.41, 10.23], [8.79, 1.7, 1.17]], "O": [[6.09, 2.65, 1.08], [7.1, 1.49, 9.3], [6.69, 5.31, 10.27], [9.22, 9.36, 1.97], [5.76, 4.17, 7.92], [9.39, 4.61, 0.28], [8.11, 4.83, 8.04], [4.47, 1.77, 8.48], [2.82, 3.65, 7.66], [9.16, 7.01, 9.66], [0.54, 5.2, 8.15], [4.62, 7.26, 0.29], [2.47, 0.31, 2.38], [5.63, 5.53, 2.21], [9.41, 3.93, 3.1], [2.28, 1.92, 4.49], [4.51, 2.96, 4.81], [10.28, 1.21, 3.19], [6.08, 6.79, 8.23], [2.35, 6.09, 0.63], [7.18, 3.67, 4.6], [3.8, 2.74, 2.24], [8.98, 5.35, 5.26], [8.22, 6.67, 1.72], [0.95, 2.92, 0.83], [6.57, 0.29, 1.31], [3.95, 5.96, 4.45], [1.81, 5.31, 5.98], [3.17, 9.08, 7.82], [2.96, 8.26, 3.2]], "Si": [[7.25, 1.59, 0.49], [2.12, 7.89, 8.26], [9.41, 6.21, 0.69], [3.64, 6.12, 9.97], [6.48, 9.96, 2.96], [6.76, 8.3, 8.5], [6.69, 5.35, 8.62], [2.33, 5.68, 4.4], [10.15, 1.91, 7.03], [3.15, 3.05, 3.73], [0.61, 9.74, 6.2], [9.03, 0.53, 2.49], [2.05, 5.09, 7.57], [8.79, 3.82, 4.56], [4.53, 9.39, 6.84], [5.25, 1.4, 5.15]]}}, "density": {"method": "The volume that VASP's r²SCAN+rVV10 gave after the learned potential's quench.", "known_error": "It was 4% from the measured density (root mean square) in 45 oxide glasses and dense films.", "g_per_cm3": 2.89}, "thermal_conductivity": {"method": "Calculated by the harmonic theory of Allen and Feldman, in r²SCAN+rVV10 without spin, by our plane-wave PAW DFT code. That relaxed the cell's atoms again at its volume, to 0.003 eV/Å, and found its force constants by perturbation theory, at 500 eV and Γ. They were interpolated to 4×4×4 wavevectors, with the long-ranged forces of the Born charges. A mode's diffusivity sums its couplings to the others by the heat flux, and we gave that sum's delta function a Gaussian's standard deviation of 1.6 meV, which is four spacings of the lower half of the modes. The modes have Bose–Einstein statistics, and the structure is frozen at every temperature. Anharmonicity, the long free paths of sound waves, any electrons' heat and a film's interfaces are left out.", "known_error": "It usually reads low, and it failed its check on films. For about 55 bulk oxide glasses at room temperature, it gave a median 0.8 of the measured value, and 0.65 to 1.1 for eight in ten. About a quarter of those were measured as diffusivities, which we multiplied by our own heat capacities. For 19 oxide and nitride films the median was 0.8 too, but that range was 0.5 to 1.6, and it predicted the changes between one laboratory's films no better than assuming none. In–Zn and In–Ga–Zn oxides read 0.45 to 0.75, and no oxide of Hf or Zr could be checked. Other temperatures are nearly unchecked, and the cold values can be much lower still, as Si₃N₄'s was at 100 K.", "at_300_k_w_per_m_k": 1.25, "along_x_y_and_z_at_300_k_w_per_m_k": [1.26, 1.34, 1.15], "by_temperature_w_per_m_k": {"100 K": 0.521, "150 K": 0.796, "200 K": 0.997, "250 K": 1.14, "300 K": 1.25, "400 K": 1.39, "500 K": 1.47, "600 K": 1.52}}, "dielectric_response": {"method": "Perturbation theory in r²SCAN+rVV10 by our DFT code, on a shifted 2×2×2 mesh, with the ions' part from the harmonic modes at Γ. One soft mode can dominate that part in a cell.", "known_error": "These weren't themselves checked against measurements. In 356 oxide cells both constants were a median 2% above those of a method in VASP, whose static constant erred by about 25% against measured oxides. That one was 1.6 to 1.8 times too high for five of nine films with much La or Zr, and only 0.4 to 0.6 of the four highest measured constants, those of Nb₂O₅, SrTa₂O₆, LaLuO₃ and a bismuth borate.", "electronic_dielectric_constant": 3.29, "static_dielectric_constant": 8.68, "mean_born_charges_e": {"Al": 2.77, "B": 1.98, "Mg": 2.09, "N": -2.22, "O": -1.94, "Si": 3.12}}, "notes_on_the_results": {"caution": ["In this cell, as last relaxed in r²SCAN+rVV10 by our DFT code, boron has only two neighbours within 2 Å at 1 of 7 sites. The learned potential's fast quench often leaves such atoms, which a real glass needn't have. In r²SCAN+rVV10, cells with them typically have a harmonic mode at 1,800 to 2,100 cm⁻¹, which cells without them lack."]}, "run_times": ["r²SCAN+rVV10 relaxation, perturbation theory with a field and Allen–Feldman sums in our DFT code (102 atoms): 398 s on 16 vCPUs (AMD EPYC)."]}